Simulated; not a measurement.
{"formula": "Tl4Au6S5", "space_group": "P31m", "property": "Bader charges", "method": {"name": "r²SCAN+rVV10, with Bader's analysis of the density", "program": "our DFT code", "known_error": "In our tests on over 100 crystals, our DFT code's and VASP's mean charges of an element differed by 0.01 e in the median, and by about 0.3 e at most, in perchlorates, where our DFT code's match a calculation with all the electrons."}, "notes": ["Sites are numbered by element in the order of the structure's list, and are given only where an element's atoms differ by 0.05 e or more.", "A Bader charge is not an oxidation state: in a salt it's usually smaller, and in an alloy it also counts how the atoms share the space.", "Our own script averages the atoms' charges, and gives any maximum of the density on a bond between two like atoms of a non-metal or metalloid to those atoms.", "The values leave out spin–orbit coupling.", "The remaining notes are on the crystal's structure and ground state.", "Without spin–orbit coupling, a narrow gap in r²SCAN+rVV10 of a compound of Sb, Te, Hg or Tl can be too wide as well as too narrow.", "With spin–orbit coupling a gap in r²SCAN+rVV10 is usually too narrow, so it needn't be nearer the real one than the gap without."], "caution": "The crystal's structure or ground state is in some doubt; see the notes after the results.", "structure": {"cell": {"a": 9.91, "c": 4.507}, "sites": [["Tl", "1a", 0, 0, 0], ["Tl", "3c", 0.4109, 0, 0.4131], ["Au", "6d", 0.1757, 0.7324, 0.8432], ["S", "2b", "1/3", "2/3", 0.1171], ["S", "3c", 0.7671, 0, 0.5617]], "relaxed_in": "r²SCAN+rVV10", "starting_structure": "a calculated one, made by putting other elements into a structure from the Materials Project or the Crystallography Open Database and relaxing it with the learned potential PET-OMat"}, "values": {"mean_charges_e": {"Tl": 0.62, "Au": 0.03, "S": -0.53}, "charges_of_unlike_sites_e": {"S1": -0.47, "S2": -0.57}, "mean_basin_volumes_Å3": {"Tl": 28.7, "Au": 25.4, "S": 23.2}}, "ground_state": {"method": "r²SCAN+rVV10", "program": "our DFT code", "energy_above_hull_meV_per_atom": 67, "magnetic_order": "none"}, "notes_on_the_results": {"notes": ["The remaining notes are on the crystal's structure and ground state.", "The crystal's strongest bonds, judged by their lengths, formed layers before its relaxation, and now form a three-dimensional network."]}, "run_times": {"this_property": ["Our DFT code, r²SCAN+rVV10 single point with Bader charges (15 atoms, 128 k-points): 59 s on 4 vCPUs (Intel Xeon)."]}}